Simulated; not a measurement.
{"formula": "PbHg3F8", "space_group": "Pm-3m", "property": "spin–orbit splittings at the band edges", "method": {"name": "r²SCAN with spin–orbit coupling", "program": "dft", "known_error": "In our tests on 11 semiconductors with no atom heavier than tellurium, r²SCAN's split-off energies were typically 5% under the measured ones (in Carrier and Wei, arXiv:cond-mat/0403409), while its gaps are usually too narrow, and its spin splittings have had only one test against measurement (Sakano et al., arXiv:1205.3005)."}, "notes": ["The bands, and so the gap, were made self-consistent with spin–orbit coupling, with no atom moved.", "The crystal has an inversion, which with time reversal keeps every level twofold, so no band's spins are split.", "The remaining notes are on the crystal's structure and ground state.", "Without spin–orbit coupling, the gap in r²SCAN of a halide of Tl or Pb is typically about 10% too narrow."], "structure": {"cell": {"a": 5.631}, "sites": [["Pb", "1a", 0, 0, 0], ["Hg", "3c", 0, 0.5, 0.5], ["F", "8g", 0.2556, 0.2556, 0.2556]], "relaxed_in": "r²SCAN", "starting_structure": "a guess, made by putting other elements into another crystal's structure, and relaxing or resizing it with learned potentials"}, "values": {"r²SCAN_gap_without_the_coupling_eV": 2.03, "r²SCAN_gap_with_the_coupling_eV": 2.03, "valence_top_at": "R", "conduction_bottom_at": "Γ", "valence_spin_splitting_meV": 0, "valence_spin_splitting_coefficient_α_eV_Å": 0, "conduction_spin_splitting_meV": 0, "conduction_spin_splitting_coefficient_α_eV_Å": 0}, "ground_state": {"method": "r²SCAN", "program": "dft", "energy_above_hull_meV_per_atom": 1, "magnetic_order": "none"}, "notes_on_the_results": {"notes": ["Without the coupling, neither edge is a threefold level that lies clear of the other bands, so no split-off energy is given."]}, "run_times": {"this_property": ["r²SCAN+SOC single point with band energies (12 atoms, 54 k-points, with a search for the band edges over many further k-points): 6 s on 16 vCPUs (Intel Xeon)."]}}